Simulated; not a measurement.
{"formula": "Pd5Ga2Al", "space_group": "Pbam", "property": "electric field gradients and quadrupole couplings", "method": {"name": "r²SCAN", "program": "our DFT code", "known_error": "In our tests on 74 crystals, 83 quadrupole couplings of various elements lay typically 10% from the measured ones, and within 25% four times in five, though small ones can be far off."}, "notes": ["The gradients are for atoms at rest. Vzz is the tensor's principal value of largest size. A coupling is the size of eQVzz/h, for the isotope's tabulated quadrupole moment Q (Stone, IAEA, INDC(NDS)-0833, 2021). A site's number counts its element's sites in the structure's order."], "caution": "Some of these results are doubtful; see the notes after them.", "structure": {"cell": {"a": 5.414, "b": 10.561, "c": 4.043}, "sites": [["Pd", "2a", 0, 0, 0], ["Pd", "4g", 0.0965, 0.2687, 0], ["Pd", "4h", 0.187, 0.6047, 0.5], ["Ga", "4h", 0.1602, 0.857, 0.5], ["Al", "2c", 0, 0.5, 0]], "relaxed_in": "r²SCAN", "starting_structure": "a calculated one, made by putting other elements into a structure from the Materials Project or the Crystallography Open Database and relaxing it with the learned potential PET-OMat"}, "values": {"sites": {"Pd1": {"Vzz_1e21_V_per_m2": -6.87, "asymmetry": 0.52, "isotope": "105Pd", "quadrupole_coupling_size_MHz": 110, "highest_NQR_line_MHz": 31.4}, "Pd2": {"Vzz_1e21_V_per_m2": -6.59, "asymmetry": 0.33, "isotope": "105Pd", "quadrupole_coupling_size_MHz": 105, "highest_NQR_line_MHz": 30.9}, "Pd3": {"Vzz_1e21_V_per_m2": -4.22, "asymmetry": 0.19, "isotope": "105Pd", "quadrupole_coupling_size_MHz": 67.3, "highest_NQR_line_MHz": 20.1}, "Ga": {"Vzz_1e21_V_per_m2": 3.2, "asymmetry": 0.32, "isotope": "69Ga", "quadrupole_coupling_size_MHz": 13.2, "highest_NQR_line_MHz": 6.72}, "Al": {"Vzz_1e21_V_per_m2": 1.89, "asymmetry": 0.89, "Vzz_axis": "at 57° to its shortest bond (to Pd)", "isotope": "27Al", "quadrupole_coupling_size_MHz": 6.71, "highest_NQR_line_MHz": 1.81}}}, "ground_state": {"method": "r²SCAN", "program": "our DFT code", "energy_above_hull_meV_per_atom": 13, "magnetic_order": "none"}, "notes_on_the_results": {"notes": ["By Löwdin's projections, Al's p orbital along the axis of Vzz holds 0.66 electrons, and the two across it 0.77 each on average. These counts move charge from anions to cations, so they compare only between sites with like neighbours, and to about 0.03 electron. In our tests an imbalance of under 0.2 electron followed the gradient poorly.", "The gradient at Pd1, Pd2 and Pd3 is what is left of large parts that cancel. In our repeats of gradients over 0.3 × 10²¹ V/m² that passed our other checks, our DFT code's and VASP's sizes differed by over a quarter at 3 of 36 sites of Pd and 12 of 55 of Pt.", "At Pd1, Pd2, Pd3 and Ga, a coarser mesh of k-points may change the gradient by up to a quarter, or by 0.04 × 10²¹ V/m² where it is small.", "Where the asymmetry is near 1, Vzz's sign and axis say little."]}, "run_times": {"this_property": ["Our DFT code, r²SCAN single point with electric field gradients, 2 runs (16 atoms): 21 s (378 k-points) and 36 s (768 k-points) on 16 vCPUs (Intel Xeon).", "Our DFT code, r²SCAN single point (16 atoms, 378 k-points): 24 s on 16 vCPUs (Intel Xeon).", "Together these used 22 vCPU-minutes."]}}